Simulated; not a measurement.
{"formula": "Ba2SnO2Se2", "space_group": "I4/mmm", "property": "refractive index and optical absorption", "method": {"name": "r²SCAN by independent particles, moved to HSE06's gap, without excitons, local fields, phonons or spin–orbit coupling", "program": "dft", "known_error": "In our tests on 54 crystals with direct gaps over 1.2 eV, it missed the refractive index measured below the gap by 3% on average, while Abbe numbers were about a quarter too high, and absorption near the edge was often only half the measured."}, "notes": ["The remaining notes are on the crystal's structure and ground state.", "With spin–orbit coupling a gap in r²SCAN is usually too narrow, so it needn't be nearer the real one than the gap without."], "caution": "Some of these results are doubtful; see the notes after them.", "values": {"refractive_index_at_long_wavelengths": 2.4, "electronic_permittivity": 5.77, "refractive_index_at_589_nm": 2.47, "refractive_index_at_589_nm_by_polarisation": {"across c": 2.36, "along c": 2.7}, "birefringence_at_long_wavelengths": 0.292, "birefringence_at_589_nm": 0.333, "abbe_number": null, "onset_of_direct_absorption_at_1_per_μm_eV": 1.48, "onset_above_band_gap_eV": 0.5, "onset_of_direct_absorption_at_10_per_μm_eV": 3.25, "direct_absorption_at_589_nm_per_μm": 4.7, "efficiency_of_an_ideal_solar_cell_0.5_μm_thick_by_direct_absorption_percent": 24.3}, "structure": {"cell": {"a": 4.44, "c": 16.037}, "sites": [["Ba", "4e", 0, 0, 0.3802], ["Sn", "2a", 0, 0, 0], ["O", "4c", 0, 0.5, 0], ["Se", "4e", 0, 0, 0.164]], "relaxed_in": "r²SCAN", "starting_structure": "a calculated one from the Alexandria database"}, "ground_state": {"method": "r²SCAN", "program": "dft", "energy_above_hull_meV_per_atom": 88, "magnetic_order": "none"}, "notes_on_the_results": {"notes": ["Every transition is moved up by 0.49 eV, which makes the least direct gap 0.98 eV, as in HSE06. That is also its band gap.", "The transition across r²SCAN's least direct gap, at Γ, is weak: its Kane energy 2|p|²/m is 0.41 eV, as a mean over polarisations (0.61 across c and 0.00 along c). That is summed over the 2 transitions within about 0.03 eV of the lowest. The first transition at that point whose mean Kane energy is 1 eV or more lies 0.56 eV higher.", "Direct absorption that is under 1 per μm, but can still matter in a thick piece, begins at the least direct gap of 0.98 eV.", "Some polarisation reaches 1 per μm at 1.09 eV, and each has done so by 1.46 eV. But they don't all reach it at once until 2.00 eV. By axis, it is first reached at 1.09 eV across c and 1.46 eV along c.", "Up to 8 eV, the mean ε₂, smoothed by 0.1 eV, has a peak of 10 at 6.8 eV.", "Light of 589 nm lies above the direct gap, so the index there is the real part of a complex one, which we haven't tested and which can change fast with the wavelength. The mean index doesn't rise from 656 nm to 486, where it is 2.49 and 2.48, so it has no Abbe number.", "Sunlight (AM1.5G) offers 49.2 mA/cm² above the band gap of 0.98 eV, of which a film 500 nm thick on a mirror, with no reflection at its front, absorbs 38.5. With only the radiative loss of a perfect absorber with that gap, a film's efficiency would be 24.3%.", "Spin–orbit coupling, which is left out, narrows the least direct gap by 0.16 eV, and may move the onsets by as much. The absorption at 589 nm could then be much stronger.", "The onsets share the error of HSE06's gap. In our tests on 27 semiconductors to which it gave under 1 eV, HSE06 missed the measured gap by 0.2 eV on average.", "The remaining notes are on the crystal's structure and ground state.", "In r²SCAN, a gap as narrow as this crystal's is often half the real one, or less."]}, "run_times": {"this_property": ["HSE06 single point with band energies (7 atoms, 147 k-points, bands at 4 k-points): 26 s on 16 vCPUs (AMD EPYC).", "r²SCAN single point with independent-particle optics, 2 runs (7 atoms, 243 k-points): 14 s (1 k-point for the optics, 20 empty bands) and 2.2 min (41 empty bands, k·p interpolation between the k-points) on 4 vCPUs (AMD EPYC).", "Together these used 17 vCPU-minutes."]}}